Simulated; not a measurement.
{"formula": "Fe2NiAl4", "space_group": "I4/mmm", "property": "magnetic ordering temperature, exchange couplings and magnons", "method": {"name": "r²SCAN linear response, with a classical Monte Carlo", "program": "The DFT code and UppASD 6.0.2"}, "notes": ["The spins are turned slightly, with all the electrons free to relax, and the energy is mapped on E = −Σ J e·e over pairs of unit vectors, so a positive J favours parallel spins.", "The Curie–Weiss temperature is much rougher than an ordering temperature, and can have the wrong sign where couplings compete.", "A coupling's neighbours are the number of such pairs that an atom of its first site has, on average.", "The remaining notes are on the crystal's structure and ground state.", "r²SCAN puts the magnetic metals Cr, Fe and Co too low in energy beside many of their compounds, so one that has been made can seem unstable, most of all where that element is among its competing phases.", "r²SCAN can give a metal moments that are too large, or that the real one lacks, and can choose the wrong order."], "caution": "Some of these results are doubtful; see the notes after them.", "values": {"neel_temperature_K": 1260, "mean_field_temperature_K": 1410, "curie_weiss_temperature_K": -68, "model_keeps_the_order": true, "magnon_bandwidth_meV": 504, "fastest_magnon_speed_km_per_s": 170, "slowest_magnon_speed_km_per_s": 120, "mean_spins_with_what_they_induce_μB": {"Fe": 1.72}, "chief_couplings": [{"pair": "Fe–Fe", "distance_Å": 2.85, "neighbours": 2, "spins": "opposed", "J_meV": -34.0}, {"pair": "Fe–Fe", "distance_Å": 4.08, "neighbours": 4, "spins": "opposed", "J_meV": -19.3}, {"pair": "Fe–Fe", "distance_Å": 4.97, "neighbours": 8, "spins": "parallel", "J_meV": 8.6}, {"pair": "Fe–Fe", "distance_Å": 5.69, "neighbours": 2, "spins": "parallel", "J_meV": 7.8}, {"pair": "Fe–Fe", "distance_Å": 5.77, "neighbours": 2, "spins": "parallel", "J_meV": 20.8}, {"pair": "Fe–Fe", "distance_Å": 5.77, "neighbours": 2, "spins": "parallel", "J_meV": 8.9}, {"pair": "Fe–Fe", "distance_Å": 6.43, "neighbours": 8, "spins": "opposed", "J_meV": -3.1}]}, "structure": {"cell": {"a": 5.767, "c": 5.691}, "sites": [["Fe", "4c", 0, 0.5, 0], ["Ni", "2a", 0, 0, 0], ["Al", "8f", 0.25, 0.25, 0.25]], "relaxed_in": "r²SCAN", "starting_structure": "a calculated one from the Alexandria database"}, "ground_state": {"method": "r²SCAN", "program": "dft", "energy_above_hull_meV_per_atom": 77, "magnetic_order": "antiferromagnetic"}, "notes_on_the_results": {"notes": ["In this calculation it is a metal.", "All of one atom's couplings add up to: Fe +366 meV. In such a sum each counts as positive where it favours this order. The model fades them out between 12 and 24 Å, and each sum is of the faded ones, though the chief couplings are given whole. In the model, parallel spins lie 192 meV per spin above this order, with the structure held.", "In the model this order is stable against every small turn, so no spiral, canting or other order lies lower.", "The magnons are from linear spin-wave theory without anisotropy. The higher magnons would be broadened by the electrons' spin flips.", "The response is on a k-mesh of 864 points, with a smearing of 0.1 eV.", "A metal's distant couplings converge slowly. In our test on 142 metals of up to 16 atoms, by the force theorem, a k-mesh 1.5 times as fine, with the couplings faded out by 36 Å, changed the mean-field temperature by a median 1%. It changed those stiffnesses and magnon speeds that we would give as values by a median 3%, and one in ten by over 14%, and it reversed the order's stability against small turns in 9 of the metals."]}, "run_times": {"this_property": ["r²SCAN single point (7 atoms, 192 k-points, spin-polarised, light settings): 6 s on 4 vCPUs (AMD EPYC).", "r²SCAN single point with exchange couplings (7 atoms, 864 k-points, spin-polarised): 7.7 min on 4 vCPUs (Intel Xeon).", "UppASD, classical Heisenberg Monte Carlo temperature scan with the model's ground state and spin waves (2 spins and 1,244 couplings per cell, supercells of some thousands of spins): 5.0 min on 4 vCPUs (AMD EPYC).", "Together these used 51 vCPU-minutes."]}}